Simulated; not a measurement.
{"formula": "C10H10F3NO7", "space_group": "P-1", "property": "relaxed structure and formation energy", "method": {"name": "r²SCAN+rVV10", "program": "dft", "known_error": "On molecular and organic crystals with hydrogen in our tests, none with a Hubbard U, it put 14 formation energies 0.1 eV per atom below their measured enthalpies, and made volumes 5% too small, on average. Its competing phases and elements may have used any of our builds. Put on one zero, their energies agreed within 0.13 meV per atom in nine of ten, but about one magnetic run in fifty ended in another state."}, "notes": ["The hull is built from a list of measured and predicted phases of these elements, in the same method. Most of those were relaxed by a learned potential and then loosely by DFT, which in a few left the potential's cell as it was.", "The formation energy leaves out zero-point energy, which matters with so much hydrogen, and in our tests those of compounds rich in N–H bonds lay 0.06 to 0.19 eV per atom below their measured enthalpies.", "The cohesive energy is relative to free atoms, and not to free molecules.", "An organic compound can lie far above the hull and still keep, since its bonds change only over high barriers.", "The groups are judged by their atoms' distances, and leave out bonds to metals.", "A label such as C1 counts that element's sites, in the structure's order.", "The formation energy is relative to graphite, H₂ molecules, O₂ molecules, N₂ molecules and F₂ molecules.", "Our list of phases has no other structure of this formula, so none was compared.", "In a crystal of molecules, the gap in r²SCAN+rVV10 was typically 35 to 45% narrower than by G₀W₀ in our tests."], "values": {"formation_energy_eV_per_atom": -0.739, "energy_above_hull_meV_per_atom": 225, "cohesive_energy_eV_per_atom": 4.86, "band_gap_eV": 5.02, "gap_is_direct": true, "least_direct_gap_eV": 5.02, "density_g_per_cm3": 1.86, "volume_Å3_per_atom": 9.03, "magnetic_order": "none", "covalent_groups_of_non_metals_per_formula_unit": {"C10H10F3NO7": 1}, "dimensions_of_bonding": 0, "is_polar": false, "nearest_neighbours_Å": {"H–O": 1.0, "H–N": 1.02, "C–H": 1.08, "C–O": 1.21, "C–F": 1.33}, "neighbours": {"C1": "3 H (1 at 1.08 and 2 at 1.09 Å) and 1 O at 1.44 Å", "C2, C4 and C9": "2 O at 1.21 to 1.33 Å (121 to 125° apart) and 1 C at 1.51 to 1.53 Å", "C3 and C7": "1 H at 1.09 to 1.10 Å and 3 C at 1.51 to 1.53 Å", "C5": "1 H at 1.10 Å, 1 N at 1.46 Å and 2 C at 1.53 Å", "C6": "2 H at 1.08 and 1.09 Å (110° apart), 1 O at 1.46 Å and 1 C at 1.53 Å (O–C–C 105°)", "C8": "1 O at 1.23 Å, 1 N at 1.33 Å (O–C–N 125°) and 1 C at 1.54 Å", "C10": "3 F (1 at 1.33 and 2 at 1.34 Å) and 1 C at 1.54 Å", "H1, H2, H3, H4, H5, H7, H9 and H10": "1 C at 1.08 to 1.10 Å", "H6": "1 N at 1.02 Å, facing 1 O at 1.93 Å (N–H···O 156°)", "H8": "1 O at 1.00 Å, facing 1 O at 1.68 Å (O–H···O 169°)", "O1, O3, O5 and O6": "1 C at 1.21 to 1.23 Å", "O2 and O4": "2 C at 1.32 to 1.46 Å (111 to 116° apart)", "O7": "1 H at 1.00 Å and 1 C at 1.32 Å", "N": "1 H at 1.02 Å and 2 C at 1.33 and 1.46 Å (C–N–C 119°)", "F1, F2 and F3": "1 C at 1.33 to 1.34 Å"}, "lowest_mixture_of_other_formulas": [{"formula": "(H3O)F", "space_group": "Pnma", "share_of_atoms": 0.269, "formation_energy_eV_per_atom": -1.363, "structure_is_from": "the Materials Project"}, {"formula": "C", "share_of_atoms": 0.242}, {"formula": "CO2", "space_group": "Pa-3", "share_of_atoms": 0.21, "formation_energy_eV_per_atom": -1.384, "structure_is_from": "the Materials Project"}, {"formula": "NH4HF2", "space_group": "Pmna", "share_of_atoms": 0.172, "formation_energy_eV_per_atom": -1.183, "structure_is_from": "the Materials Project"}, {"formula": "NH4HCO3", "space_group": "Pccn", "share_of_atoms": 0.107, "formation_energy_eV_per_atom": -0.965, "structure_is_from": "the Materials Project"}], "energy_above_that_mixture_meV_per_atom": 225}, "structure": {"cell": {"a": 5.011, "b": 7.076, "c": 16.242, "alpha": 99.56, "beta": 96.36, "gamma": 96.09}, "sites": [["C", "2i", 0.0521, 0.2461, 0.1352], ["C", "2i", 0.1167, 0.5572, 0.6174], ["C", "2i", 0.1452, 0.4343, 0.6854], ["C", "2i", 0.1702, 0.551, 0.7735], ["C", "2i", 0.3584, 0.1226, 0.6885], ["C", "2i", 0.3735, 0.3216, 0.57], ["C", "2i", 0.3824, 0.3241, 0.6647], ["C", "2i", 0.405, 0.8073, 0.1707], ["C", "2i", 0.4217, 0.9934, 0.3432], ["C", "2i", 0.4219, 0.7694, 0.0753], ["H", "2i", 0.0364, 0.338, 0.088], ["H", "2i", -0.0437, 0.3348, 0.6756], ["H", "2i", 0.1154, 0.8704, 0.8787], ["H", "2i", 0.246, 0.1917, 0.1389], ["H", "2i", 0.1646, 0.0406, 0.6582], ["H", "2i", 0.1834, 0.1474, 0.803], ["H", "2i", 0.2409, 0.1985, 0.5317], ["H", "2i", 0.2584, 0.2195, 0.3339], ["H", "2i", 0.4318, 0.5905, 0.301], ["H", "2i", 0.4307, 0.6687, 0.4523], ["O", "2i", -0.0129, 0.6917, 0.6142], ["O", "2i", 0.0467, 0.3589, 0.2174], ["O", "2i", 0.1816, 0.7898, 0.1948], ["O", "2i", 0.2571, 0.4956, 0.5561], ["O", "2i", 0.2816, 0.9448, 0.3944], ["O", "2i", 0.3585, 0.5591, 0.8278], ["O", "2i", 0.409, 0.1538, 0.3118], ["N", "2i", 0.3616, 0.1359, 0.7791], ["F", "2i", 0.2883, 0.598, 0.0394], ["F", "2i", 0.3048, 0.9045, 0.0403], ["F", "2i", 0.3227, 0.2235, 0.9424]], "relaxed_in": "r²SCAN+rVV10", "before_relaxation": {"source": "a measured one from the Crystallography Open Database", "space_group": "P-1", "cell": {"a": 5.139, "b": 7.391, "c": 16.684, "alpha": 98.61, "beta": 96.12, "gamma": 94.06}, "sites": [["C", "2i", 0.0287, 0.2511, 0.1386], ["C", "2i", 0.1267, 0.559, 0.6158], ["C", "2i", 0.1582, 0.4386, 0.6823], ["C", "2i", 0.1884, 0.5547, 0.7681], ["C", "2i", 0.3712, 0.1309, 0.6844], ["C", "2i", 0.3731, 0.3217, 0.5677], ["C", "2i", 0.3883, 0.3271, 0.6604], ["C", "2i", 0.399, 0.8058, 0.178], ["C", "2i", 0.4105, 0.9843, 0.3463], ["C", "2i", 0.4206, 0.772, 0.0856], ["H", "2i", 0.01, 0.324, 0.098], ["H", "2i", 0.01, 0.36, 0.6779], ["H", "2i", 0.092, 0.853, 0.873], ["H", "2i", 0.193, 0.215, 0.134], ["H", "2i", 0.224, 0.063, 0.6615], ["H", "2i", 0.234, 0.152, 0.79], ["H", "2i", 0.251, 0.22, 0.5367], ["H", "2i", 0.2745, 0.195, 0.3317], ["H", "2i", 0.45, 0.597, 0.3135], ["H", "2i", 0.452, 0.678, 0.456], ["O", "2i", 0.004, 0.6933, 0.6142], ["O", "2i", 0.0272, 0.3606, 0.2197], ["O", "2i", 0.181, 0.7902, 0.2007], ["O", "2i", 0.2613, 0.4947, 0.5548], ["O", "2i", 0.2707, 0.9372, 0.3949], ["O", "2i", 0.3784, 0.5639, 0.8176], ["O", "2i", 0.3994, 0.1422, 0.3161], ["N", "2i", 0.3762, 0.1448, 0.7731], ["F", "2i", 0.2883, 0.6113, 0.0488], ["F", "2i", 0.3179, 0.9075, 0.0521], ["F", "2i", 0.3328, 0.2304, 0.9317]]}}, "measured": ["Measured at an unlisted temperature: a = 5.139 Å, b = 7.391 Å, c = 16.684 Å, α = 98.61°, β = 96.12° and γ = 94.06° (Journal of Organic Chemistry, 2004; COD 4021141). The relaxed volume is 9.8% smaller. In the measured cell, the relaxed fractional coordinates put every atom but H within 0.22 Å of its measured place, and every H within 0.36 Å. A measured place of H is often rough, above all where it was found with X-rays, which hardly see H and put it too near the atom that it is bonded to."], "notes_on_the_results": {"notes": ["DFT reaches this structure both by itself and after a learned potential has taken the relaxation's first steps. No distortion of lower symmetry was looked for, except any that an order of spins or orbitals brings, so the crystal may be unstable against one.", "Its volume ends 10% smaller than in the measured structure from which it began. The calculation leaves out thermal and zero-point expansion.", "The strongest bonds, judged by their lengths, form separate C₁₀H₁₀O₇NF₃ groups, and the shortest contact between those is H–O at 1.68 Å. Between atoms other than H it is O–O at 2.67 Å.", "No moments survive from a start with parallel spins.", "The band gap is direct, at a point near k = (−0.04, 0.06, 0.47). The valence bands are as high at a point near k = (0.12, −0.11, 0.14), to within 0.01 eV. Here k is in the reciprocal axes of the conventional cell."]}, "run_times": {"relaxation_and_ground_state": ["The learned potential PET-MAD, first guess at the structure, which DFT may not use (62 atoms): 41 s on 4 vCPUs (Intel Xeon).", "r²SCAN+rVV10 single point, 2 runs (62 atoms, spin-polarised): 14 s (18 k-points) and 18 s (24 k-points) on 16 vCPUs (AMD EPYC).", "r²SCAN+rVV10 relaxation, 4 runs (62 atoms): from 10 s (12 k-points, 2 steps) to 54 s (24 k-points, 17 steps) on 16 vCPUs (AMD EPYC), summing to 1.8 min.", "r²SCAN+rVV10 single point with band energies, 2 runs (62 atoms, 24 k-points): 11 s (bands at 23 k-points) and 19 s (bands at 53 k-points) on 16 vCPUs (AMD EPYC).", "Together these used 48 vCPU-minutes."]}}